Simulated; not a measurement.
{"formula": "CaH4P2O8", "space_group": "P-1", "property": "orbital make-up of the electronic states", "method": {"name": "r²SCAN, with Löwdin's projections of the states", "program": "our DFT code", "known_error": "In our tests on 61 crystals, our DFT code and VASP agreed within 0.05 eV on a centre and 1 point on a share nine times in ten, but another choice of orbitals often changes a share by 10 to 60% of itself, and typically moves a centre by 0.1 eV, or by 0.3 for an early metal's d and 0.7 for a metal's p."}, "notes": ["Our DFT code projects the states on free atoms' orbitals, made orthogonal by Löwdin's method, and our own script averages over energy, so counts and shares are approximate.", "A shell's centre is the mean energy of the middle 80% of its filled states, over all its element's atoms, and its marks are the means around their 10% and 90% points. Its count includes its share of the bonds, so a formally empty shell has one too.", "What a shell has below the lowest energy that is counted, as in the 2s bands of N, O and F, is left out, so its count can be short.", "Energies are from the valence-band top, and states are counted down to −12 eV. A shell may have gaps between its marks, so its centre is a mean and needn't be a level. Weight in a distant band can pull a mark far out, and the centre too.", "The shares of the highest filled and the lowest empty state are means over any states that are degenerate with them. Those within 0.3 eV can differ, since a flatter band nearby can outweigh that state.", "The empty d shell of Ca is projected on for the shares, and not for the counts.", "The d shell of Ca is wide enough to take in part of the neighbours' states, so its weight in the filled states can be too high.", "The remaining notes are on the crystal's structure and ground state.", "The gap in r²SCAN is typically 20 to 30% too narrow, by our tests."], "caution": "Some of these results are doubtful; see the notes after them.", "structure": {"cell": {"a": 5.551, "b": 7.545, "c": 8.225, "alpha": 110.09, "beta": 109.1, "gamma": 93.41}, "sites": [["Ca", "2i", 0.1872, 0.8133, 0.4177], ["H", "1a", 0, 0, 0], ["H", "1h", 0.5, 0.5, 0.5], ["H", "2i", 0.1434, 0.6242, 0.7705], ["H", "2i", 0.2384, 0.4834, 0.0087], ["H", "2i", 0.4124, 0.1766, 0.0629], ["P", "2i", 0.1725, 0.2345, 0.3116], ["P", "2i", 0.4833, 0.2429, 0.8418], ["O", "2i", 0.0346, 0.4159, 0.3218], ["O", "2i", 0.0416, 0.1023, 0.3725], ["O", "2i", 0.1623, 0.1376, 0.1111], ["O", "2i", 0.2338, 0.3194, 0.8141], ["O", "2i", 0.2784, 0.6032, 0.1227], ["O", "2i", 0.4353, 0.7887, 0.968], ["O", "2i", 0.4561, 0.3286, 0.4423], ["O", "2i", 0.4886, 0.073, 0.6814]], "relaxed_in": "r²SCAN", "starting_structure": "a calculated one from the Materials Project"}, "values": {"filled_shells": {"H 1s": {"electrons_per_atom": 0.4, "centre_eV": -7.34, "lower_mark_eV": -9.0, "upper_mark_eV": -3.8}, "P 3p": {"electrons_per_atom": 1.1, "centre_eV": -5.01, "lower_mark_eV": -7.7, "upper_mark_eV": -2.3}, "O 2p": {"electrons_per_atom": 5.1, "centre_eV": -2.73, "lower_mark_eV": -7.1, "upper_mark_eV": -0.4}}, "shares_within_0.3_eV_of_the_valence_band_top_percent": {"O 2p": 98, "Ca 3d": 1, "the rest": 1}, "shares_within_0.3_eV_of_the_conduction_band_bottom_percent": {"H 1s": 20, "O 2p": 3, "Ca 3d": 3, "P 3p": 1, "the rest": 72}, "shares_of_the_highest_filled_state_percent": {"O 2p": 99, "the rest": 1}, "shares_of_the_lowest_empty_state_percent": {"H 1s": 20, "Ca 3d": 2, "O 2p": 2, "the rest": 75}}, "ground_state": {"method": "r²SCAN", "program": "our DFT code", "energy_above_hull_meV_per_atom": 0, "magnetic_order": "none"}, "notes_on_the_results": {"notes": ["The rest of the states lies in shells that aren't named, such as most elements' outer s, or in no orbital, as between the atoms. At the conduction-band bottom it is so large that the named shells are a poor description. Most metals' empty p shells aren't projected on, so their neighbours' counts and shares take in part of that weight.", "The remaining notes are on the crystal's structure and ground state.", "Learned potentials relaxed some other structures of this formula and put them higher, and DFT didn't calculate them, so one may still be lower."]}, "run_times": {"this_property": ["Our DFT code, r²SCAN single point with density of states, 2 runs (30 atoms, 80 k-points, 704-point k-mesh for the density of states): 57 to 67 s each on 16 vCPUs (AMD EPYC).", "Of these, the runs added for the analysis of the shells (methods run: r²SCAN) used 18 vCPU-minutes.", "Of these, the runs added for the analysis of the band edges (methods run: r²SCAN) used 15 vCPU-minutes.", "A calculation may also rest on runs that weren't added for it."]}}